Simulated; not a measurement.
{"formula": "Ba2NiFe10Sn2O22", "space_group": "P-3m1", "property": "phonon spectrum", "method": {"name": "harmonic phonons by finite displacements in r²SCAN+U", "program": "The DFT code for the forces and phonopy 4.13 for the interpolation, with our own scripts for the force constants and sums", "known_error": "In our tests of r²SCAN on magnetic insulators, mostly with a U, the highest optical frequency at Γ, without any longitudinal shift, was typically 1% from the measured one and at worst 35% (17 crystals), and the entropy, which lacks the spins' part, up to 22% too low (4)."}, "notes": ["The force constants are from frozen waves at 4 distinct wavevectors, on a superlattice that is at least 11 Å across.", "The LO–TO splitting is from Born charges and ε∞ found by perturbation theory with PBEsol+U, on the crystal as relaxed in PBEsol+U, with a U of 3.5 eV on Fe and 6.2 eV on Ni, so the longitudinal modes and the highest frequency are less sure than the rest.", "The sums over the modes are given whether or not the crystal survives to each temperature, and leave out anharmonicity, thermal expansion and the spins' part.", "The forces are those of its calculated ferrimagnetic order at 0 K.", "An instability between the calculated wavevectors could be missed, as could a weak one to a uniform strain.", "The Debye temperature is that of a Debye spectrum with the same mean frequency, and can lie far from the usual one, which rests on the sound waves.", "The dispersion's lines are in the reciprocal axes of the conventional cell, and run from Γ up to the wave that doubles the primitive cell. A point with * is interpolated, which is least sure for the lowest branches, and can make a real mode imaginary. At ζ = 0 the longitudinal modes have their shift for that direction. Only the lowest and the highest modes are listed, and … stands for the rest.", "The values leave out spin–orbit coupling.", "The remaining notes are on the crystal's structure and ground state.", "In our tests on oxides, the gap in r²SCAN with a U missed measured ones by 0.5 eV on average, and was about as often too wide as too narrow.", "r²SCAN+U can choose the wrong magnetic order, or give one to a crystal that really has none."], "caution": "The crystal's structure or ground state is in some doubt; see the notes after the results.", "structure": {"cell": {"a": 5.937, "c": 14.319}, "sites": [["Ba", "2d", "1/3", "2/3", 0.425], ["Ni", "1a", 0, 0, 0], ["Fe", "2c", 0, 0, 0.3751], ["Fe", "2d", "1/3", "2/3", 0.9534], ["Fe", "6i", 0.169, 0.831, 0.1704], ["Sn", "2d", "1/3", "2/3", 0.6802], ["O", "2c", 0, 0, 0.2408], ["O", "2d", "1/3", "2/3", 0.0879], ["O", "6i", 0.1584, 0.8416, 0.913], ["O", "6i", 0.1748, 0.8252, 0.5915], ["O", "6i", 0.4944, 0.5056, 0.2438]], "relaxed_in": "r²SCAN+U (U = 2.4 eV on Ni and 2.5 eV on Fe)", "starting_structure": "a calculated one from the Open Quantum Materials Database"}, "values": {"has_imaginary_modes": false, "highest_frequency_cm-1": 743, "optical_frequencies_at_gamma_cm-1": [61, 61, 73, 73, 92, 95, 98, 98, 108, 122, 122, 122, 127, 132, 132, 140, 155, 160, 160, 170, 170, 174, 174, 185, 193, 199, 199, 199, 201, 201, 203, 203, 212, 217, 234, 234, 252, 252, 256, 258, 258, 287, 287, 289, 289, 302, 302, 313, 313, 321, 321, 326, 326, 341, 343, 346, 346, 365, 371, 371, 385, 385, 390, 390, 390, 390, 394, 394, 401, 404, 404, 405, 416, 416, 427, 457, 457, 460, 460, 461, 473, 483, 507, 507, 510, 510, 542, 542, 547, 547, 567, 579, 588, 588, 588, 588, 607, 612, 612, 612, 613, 613, 665, 684, 700, 711, 734, 741], "frequencies_at_zone_boundary_cm-1": {"A": [31, 31, 40, 40, 59, 76, 90, 90, 90, 90, 93, 108, 119, 119, 122, 135, 135, 138, 141, 155, 158, 158, 170, 170, 174, 174, 188, 191, 198, 198, 201, 201, 202, 203, 203, 210, 224, 234, 234, 247, 247, 254, 265, 265, 280, 280, 293, 293, 302, 307, 312, 312, 321, 321, 328, 328, 341, 344, 344, 364, 371, 371, 374, 382, 382, 390, 390, 390, 390, 398, 398, 404, 405, 405, 409, 415, 415, 457, 457, 459, 460, 460, 473, 483, 491, 507, 507, 510, 510, 541, 541, 547, 547, 568, 580, 588, 588, 589, 589, 612, 612, 613, 613, 613, 648, 679, 683, 710, 710, 735, 741], "L": [72, 74, 75, 89, 92, 93, 105, 114, 116, 118, 119, 130, 131, 134, 148, 152, 156, 157, 165, 167, 169, 175, 178, 182, 190, 198, 202, 205, 207, 209, 212, 217, 223, 232, 232, 238, 240, 242, 246, 247, 257, 262, 268, 272, 275, 280, 284, 286, 287, 291, 301, 302, 302, 318, 319, 338, 348, 349, 361, 362, 367, 372, 374, 377, 383, 384, 390, 393, 395, 400, 405, 409, 411, 413, 416, 424, 429, 436, 443, 451, 454, 455, 463, 484, 500, 510, 516, 519, 525, 540, 540, 546, 548, 565, 574, 579, 580, 602, 604, 605, 607, 632, 640, 651, 662, 680, 688, 693, 709, 733, 742], "M": [72, 74, 75, 88, 92, 95, 106, 107, 111, 121, 127, 130, 130, 135, 149, 150, 158, 158, 166, 167, 170, 172, 179, 179, 186, 197, 203, 206, 208, 210, 217, 220, 221, 231, 232, 238, 238, 239, 245, 251, 256, 267, 267, 270, 277, 281, 282, 284, 288, 290, 302, 302, 302, 318, 320, 340, 346, 349, 360, 362, 366, 371, 375, 381, 381, 385, 389, 394, 395, 402, 403, 408, 410, 414, 416, 423, 432, 434, 442, 450, 454, 456, 463, 485, 499, 510, 516, 519, 527, 539, 540, 545, 549, 564, 574, 579, 580, 603, 604, 605, 607, 632, 640, 652, 661, 679, 689, 693, 708, 732, 743]}, "dispersion_cm-1": {"(ζ, 0, 0)": {"ζ = 0": [0, 0, 0, 61, 61, 73, 76, 92, 95, 98, 98, 108, 122, 122, 124, 127, 132, 132, 140, 155, "…", 691, 700, 711, 734, 741], "ζ = 1/4*": [50, 57, 74, 75, 80, 88, 89, 99, 101, 104, 121, 128, 133, 134, 135, "…", 693, 695, 707, 734, 743], "ζ = 1/2": [72, 74, 75, 88, 92, 95, 106, 107, 111, 121, 127, 130, 130, 135, 149, 150, "…", 689, 693, 708, 732, 743]}, "(ζ, ζ, 0)": {"ζ = 0": [0, 0, 0, 61, 61, 73, 76, 92, 95, 98, 98, 108, 122, 122, 124, 127, 132, 132, 140, 155, "…", 691, 700, 711, 734, 741], "ζ = 1/3*": [73, 73, 74, 92, 92, 98, 108, 127, 127, 127, 137, 137, 148, 148, 153, 155, 155, 162, 167, 167, 167, 175, 175, "…", 668, 689, 690, 710, 735, 735], "ζ = 1/2": [72, 74, 75, 88, 92, 95, 106, 107, 111, 121, 127, 130, 130, 135, 149, 150, "…", 689, 693, 708, 732, 743]}, "(0, 0, ζ)": {"ζ = 0": [0, 0, 0, 61, 61, 73, 73, 92, 98, 98, 108, 113, 122, 122, 122, 127, 132, 132, 140, 155, 160, 160, 170, 170, "…", 684, 705, 711, 735, 741], "ζ = 1/4*": [18, 18, 34, 52, 52, 81, 81, 92, 96, 96, 97, 108, 120, 120, 122, 134, 134, 135, 140, 155, 159, 159, "…", 684, 707, 711, 735, 741], "ζ = 1/2": [31, 31, 40, 40, 59, 76, 90, 90, 90, 90, 93, 108, 119, 119, 122, 135, 135, 138, 141, 155, 158, 158, "…", 683, 710, 710, 735, 741]}}, "density_of_states": {"bin_width_cm-1": 40, "percent_of_modes": [0, 3, 6, 8, 9, 9, 6, 7, 6, 10, 7, 5, 4, 4, 5, 4, 3, 3, 2]}, "mean_frequency_cm-1": 349, "mean_frequency_by_element_cm-1": {"Ba": 91, "Ni": 239, "Fe": 260, "Sn": 207, "O": 431}, "debye_temperature_of_the_mean_frequency_K": 670, "widest_gap_cm-1": 21, "branch_groups": [{"branches": 85, "range_cm-1": [0, 500], "kinetic_energy_percent": {"O": 50, "Fe": 33}}, {"branches": 24, "range_cm-1": [507, 711], "kinetic_energy_percent": {"O": 91}}, {"branches": 2, "range_cm-1": [732, 743], "kinetic_energy_percent": {"O": 92}}], "zero_point_energy_meV_per_atom": 64.9, "vibrational_free_energy_meV_per_atom": {"50 K": 65, "100 K": 63, "200 K": 55, "298 K": 39, "600 K": -47, "1000 K": -216}, "vibrational_entropy_J_per_K_mol_atoms": {"50 K": 1.1, "100 K": 4.4, "200 K": 12.2, "298 K": 19.2, "600 K": 34.3, "1000 K": 46.5}, "isochoric_heat_capacity_J_per_K_mol_atoms": {"50 K": 2.5, "100 K": 7.6, "200 K": 15.3, "298 K": 19.3, "600 K": 23.2, "1000 K": 24.3}, "isochoric_specific_heat_at_298_K_J_per_g_K": 0.483, "mean_on_site_force_constant_N_per_m": {"Ba": 79, "Ni": 229, "Fe": 279, "Sn": 389, "O": 199}, "rms_displacement_along_one_axis_at_298_K_Å": {"Ba": 0.089, "Ni": 0.065, "Fe": 0.066, "Sn": 0.058, "O": 0.078}, "rms_displacement_along_one_axis_at_0_K_Å": {"Ba": 0.038, "Ni": 0.038, "Fe": 0.038, "Sn": 0.03, "O": 0.055}, "rms_displacement_by_axis_at_298_K_Å": {"Ba": {"c": 0.093, "perpendicular to c": 0.087}, "Ni": {"c": 0.062, "perpendicular to c": 0.066}, "Fe": {"c": 0.072, "perpendicular to c": 0.063}, "Sn": {"c": 0.06, "perpendicular to c": 0.056}, "O": {"c": 0.079, "perpendicular to c": 0.078}}}, "ground_state": {"method": "r²SCAN+U", "program": "dft", "energy_above_hull_meV_per_atom": 0, "magnetic_order": "ferrimagnetic", "kind_of_order_is_decided_in_this_method": false}, "notes_on_the_results": {"notes": ["The optical frequencies at Γ are without the shift of the longitudinal modes, which takes none above the highest.", "The zone's boundary is listed only where a wave doubles the cell. The softest mode there has 46% of its kinetic energy on Fe, 27% on O and 16% on Sn, and moves the atoms mostly perpendicular to c.", "The remaining notes are on the crystal's structure and ground state.", "The magnetic order is undecided, since the lowest states are too close to rank with confidence."]}, "run_times": {"this_property": ["r²SCAN+U single point, 115 runs (spin-polarised): from 73 s (37 atoms, 72 k-points) to 16 min (74 atoms, 36 k-points) on 16 vCPUs (Intel Xeon), summing to 9.2 h.", "PBEsol+U single point (37 atoms, 36 k-points, spin-polarised): 50 s on 4 vCPUs (Intel Xeon).", "PBEsol+U single point (37 atoms, 144 k-points, spin-polarised): 52 s on 16 vCPUs (Intel Xeon).", "PBEsol+U relaxation (37 atoms, 36 k-points, spin-polarised, 5 steps): 29 s on 16 vCPUs (Intel Xeon).", "PBEsol+U single point with band energies, 2 runs (37 atoms, 144 k-points, spin-polarised): 34 s (bands at 8 k-points) and 65 s (bands at 34 k-points) on 16 vCPUs (Intel Xeon).", "PBEsol+U DFPT permittivity and Born charges with their ground state (37 atoms, 81 k-points, further k-points of its own for the field's response, spin-polarised): 7.1 min on 16 vCPUs (Intel Xeon).", "phonopy, phonon spectrum and thermal properties from given force constants (37 atoms): 29 s on 4 vCPUs (Intel Xeon).", "phonopy, phonon density of states from given force constants (37 atoms): 11 s on 4 vCPUs (Intel Xeon).", "phonopy, phonon dispersion from given force constants (37 atoms): 2 s on 4 vCPUs (Intel Xeon).", "Together these used 150 vCPU-hours."]}}